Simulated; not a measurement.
{"formula": "Ti8Ga4C3N", "space_group": "P-3m1", "property": "Bader charges", "method": {"name": "r²SCAN, with Bader's analysis of the density", "program": "our DFT code", "known_error": "In our tests on over 100 crystals, our DFT code's and VASP's mean charges of an element differed by 0.01 e in the median, and by about 0.3 e at most, in perchlorates, where our DFT code's match a calculation with all the electrons."}, "notes": ["A Bader charge is not an oxidation state: in a salt it's usually smaller, and in an alloy it also counts how the atoms share the space.", "Our own script averages the atoms' charges, and gives any maximum of the density on a bond between two like atoms of a non-metal or metalloid to those atoms.", "Electrons between the atoms, as in an electride, count as an atom's unless the density has a maximum there."], "values": {"mean_charges_e": {"Ti": 1.5, "Ga": -0.97, "C": -2.07, "N": -1.93}, "mean_basin_volumes_Å3": {"Ti": 9.7, "Ga": 21.8, "C": 12.9, "N": 11.7}}, "structure": {"cell": {"a": 3.057, "c": 26.567}, "sites": [["Ti", "2d", "1/3", "2/3", 0.0431], ["Ti", "2d", "1/3", "2/3", 0.2085], ["Ti", "2d", "1/3", "2/3", 0.5419], ["Ti", "2d", "1/3", "2/3", 0.7053], ["Ga", "2d", "1/3", "2/3", 0.3767], ["Ga", "2d", "1/3", "2/3", 0.8743], ["C", "1a", 0, 0, 0], ["C", "2c", 0, 0, 0.2515], ["N", "1b", 0, 0, 0.5]], "relaxed_in": "r²SCAN", "starting_structure": "a calculated one, made by putting other elements into a structure from the Materials Project or the Crystallography Open Database and relaxing it with the learned potential PET-OMat"}, "ground_state": {"method": "r²SCAN", "program": "our DFT code", "energy_above_hull_meV_per_atom": 1, "magnetic_order": "none"}, "run_times": {"this_property": ["Our DFT code, r²SCAN single point with Bader charges (16 atoms, 512 k-points): 14 s on 16 vCPUs (AMD EPYC)."]}}